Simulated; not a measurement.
{"property": "XPS core-level shifts at a defect", "host": "wurtzite GaN", "formula": "GaN", "space_group": "P6_3mc", "defect": "O on a site of N next to P on a site of N", "symbol": "O_N–P_N(+1)", "charge": 1, "series": ["Core-level shifts of O in wurtzite GaN", "Core-level shifts of P in wurtzite GaN", "Core-level shifts of the host's atoms around a guest on a site of N next to P on a site of N in wurtzite GaN"], "method": "Every value is calculated by DFT, and not measured, in the plane-wave PAW program VASP 6.6.1. The cell has 156 sites, on a lattice from r²SCAN in our DFT code, with one mean-value k-point, a cutoff of 410 eV, a finer grid for the density than usual and the PAW files Ga_d_GW, N, O and P_GW. The start is the lowest state of this charge in an earlier search of many sites, shapes and spins, in r²SCAN and HSE06. Its relaxation is in the meta-GGA r²SCAN, as a closed shell. That state's bonds, charges and core levels are used to choose at most three atoms, within 5.5 Å of the defect. On that structure, r²SCAN, the screened hybrid HSE06 and the GGA PBEsol give each one's binding energy as the difference of two total energies (ΔSCF), without and with a whole core hole. Its electron leaves the cell, the valence electrons relax, and the atoms and the other core electrons are held. The hole has no spin, and there is no spin–orbit coupling. Such an energy holds a constant of the PAW file, so only its shift is given, from a reference in the same supercell. Our own code aligns each cell with the perfect one by its far atoms' core levels, and takes out the potential of a charged defect's images, as Kumagai and Oba's point charges (Phys. Rev. B 89, 195205) in the crystal's calculated static permittivity. Bader charges are from critic2, with the smooth valence density summed in the whole density's basins, so they can differ from all-electron ones. The warm-ups start from neutral atoms' density, which in a charged cell draws a harmless warning from VASP's mixer (BRMIX).", "definitions": "A positive shift is to a higher binding energy. It's that between two peaks of one sample, with one Fermi level, in the limit of few defects. A defect that moves the Fermi level also moves all the peaks together, which isn't counted. A charged defect's own potential is counted, with no screening by free carriers or by a nearby defect of the other sign. The initial-state part is from the Kohn–Sham core level in the ground state, and the screening part is the rest, which is negative where the electrons screen the hole better than at the reference. The final state is the one that an SCF with a closed shell reached, and there are no satellites, widths or intensities. Few atoms lie beside a dilute defect, so a shift doesn't show that its peak could be seen. A small v is a vacancy.", "lab_check": "This method missed its lab check, whose mark was a mean miss of 25%. On 36 shifts of a host's atom with one or two known bonds changed, r²SCAN's mean miss was 0.63 eV, or 56% of the measured shifts' mean size (59% in HSE06 and 52% in PBEsol). Of the 34 that were measured at 0.3 eV or more, it gave 33 the right sign and 1 almost no shift, but it gave the smaller shift of Si–H in silicon the wrong sign. All are lines of O, C, Si, Ge or As, so no metal's line was checked, and none was measured at a lone defect in a bulk crystal. They are of the same bond at a surface, at an interface or in a film, where its strain, screening and charge differ. Our shift was too large in 13 of the 14 where our defect was charged (mostly O–H), and too small in 15 of the 22 where it was neutral. On 6 shifts between two forms of a guest, mostly in heavily doped or implanted samples, r²SCAN's mean miss was 2.55 eV (89%), with every sign right. Most of that miss is from two shifts in SiO₂ between forms of opposite charge, which it made about 2.5 times too large.", "known_error": "In our tests in r²SCAN, a cell about twice as large moved 35 shifts at 16 charged defects by a mean 0.02 eV (1.5% of their mean size) and at most 0.08, and 12 shifts at 6 neutral ones by a mean 0.04 eV (6%) and at most 0.15, at a deep defect in silicon. A cutoff of 600 eV with harder PAW files for the light elements moved 20 shifts by a mean 0.01 eV (0.7%). Like atoms' core levels in the perfect cells differ by up to 0.04 eV, and mostly by under 0.01, so a shift of under 0.1 eV means little. Searching 61 defects again, with three times the random moves, found a lower state at 7 of their 183 stable charges (4%).", "notes": ["In our tests on a few gas molecules, the frozen core of this PAW file for P made P 2p shifts about 8% larger than all-electron ΔSCF's in PySCF."], "lines": [{"line": "O 1s", "atom": "O1", "which": "the defect's own O", "neighbours_in_r²SCAN": "4 Ga at 2.01 to 2.03 Å", "Bader_charge_in_r²SCAN_e": -1.32, "against": "the line of O_N(+1) in the same crystal", "shift_eV": {"r²SCAN": -0.05, "HSE06": -0.04, "PBEsol": -0.05}, "agreement_between_methods": "The three methods agree that it's within 0.1 eV of zero. They span 0.01 eV.", "parts_in_r²SCAN_eV": {"initial_state": -0.03, "screening": -0.02}, "alignment_and_images_included_in_r²SCAN_eV": 0.06, "reference_sites_in_r²SCAN": [{"neighbours": "4 Ga at 2.03 to 2.04 Å", "Bader_charge_e": -1.32}]}, {"line": "P 2p", "atom": "P2", "which": "the defect's own P", "neighbours_in_r²SCAN": "4 Ga at 2.20 to 2.21 Å", "Bader_charge_in_r²SCAN_e": -1.03, "against": "the line of P_Ga(+2) in the same crystal", "shift_eV": {"r²SCAN": -5.65, "HSE06": -5.79, "PBEsol": -5.25}, "agreement_between_methods": "The three methods agree on the sign. They span 0.54 eV, or 10% of their mean size.", "parts_in_r²SCAN_eV": {"initial_state": -5.2, "screening": -0.45}, "alignment_and_images_included_in_r²SCAN_eV": -0.28, "reference_sites_in_r²SCAN": [{"neighbours": "4 N at 1.69 to 1.70 Å", "Bader_charge_e": 3.33}]}, {"line": "Ga 2p", "atom": "Ga4", "which": "the Ga whose bonds the defect changes most, or one of several such, which is on or near a site of its own, 2.0 Å from the nearest part of the defect", "neighbours_in_r²SCAN": "2 N at 1.91 Å, 1 O at 2.02 Å and 1 P at 2.20 Å", "Bader_charge_in_r²SCAN_e": 1.47, "against": "the line of Ga in the perfect crystal", "shift_eV": {"r²SCAN": 0.77, "HSE06": 0.79, "PBEsol": 0.72}, "agreement_between_methods": "The three methods agree on the sign. They span 0.07 eV, or 9% of their mean size.", "parts_in_r²SCAN_eV": {"initial_state": 0.92, "screening": -0.15}, "alignment_and_images_included_in_r²SCAN_eV": 0.39, "reference_sites_in_r²SCAN": [{"neighbours": "4 N at 1.95 Å", "Bader_charge_e": 1.61}]}], "structure_in_r²SCAN": {"shape": "One O lies on a 4-fold site of N, with 4 Ga at 2.01 to 2.03 Å. One P lies on a 4-fold site of N, with 4 Ga at 2.20 to 2.21 Å. Those two atoms are 3.24 Å apart.", "largest_force_eV_per_Å": 0.03, "triplet_above_the_closed_shell_at_this_structure_and_k_point_eV": 3.05, "nearest_and_most_shifted_atoms": {"columns": "atom, x, y and z (Å from the defect's middle), Bader charge (e), and initial-state shift (eV; Ga 2p, N 1s, O 1s and P 2p) from its own site in the perfect crystal, or for one of the defect's own atoms from its reference", "rows": ["O1 -0.804 -0.463 -1.327 -1.32 -0.03", "P2 0.804 0.464 1.327 -1.03 -5.20", "Ga3 -0.776 -0.449 -3.333 +1.65 +0.77", "Ga4 0.896 0.517 -0.868 +1.47 +0.92", "Ga5 -0.772 -2.351 -0.573 +1.65 +0.86", "Ga6 -2.425 0.506 -0.571 +1.65 +0.87", "Ga7 -0.982 -0.563 2.095 +1.45 +0.51", "Ga8 2.619 -0.554 2.081 +1.44 +0.41", "Ga9 0.827 2.545 2.079 +1.45 +0.41", "N10 -2.362 0.483 -3.832 -1.61 +0.46", "N11 -0.758 -2.286 -3.835 -1.61 +0.45", "N12 0.836 0.483 -3.817 -1.62 +0.54", "N13 -2.359 -3.188 -1.240 -1.61 +0.47", "N14 -3.942 -0.452 -1.241 -1.61 +0.46", "N15 -2.332 2.303 -1.233 -1.61 +0.52", "N16 0.827 -3.174 -1.236 -1.61 +0.52"]}, "references": {"O_N(+1)": "One O lies on a 4-fold site of N, with 4 Ga at 2.03 to 2.04 Å.", "P_Ga(+2)": "One P lies on a 4-fold site of Ga, with 4 N at 1.69 to 1.70 Å."}, "primitive_cell_Å": ["3.1839 0.0000 0.0000", "-1.5920 2.7574 0.0000", "0.0000 0.0000 5.1846"], "supercell_matrix": [[3, -1, 1], [-2, -3, 2], [1, -2, -2]], "nearest_image_Å": 12.6}, "run_times": ["r²SCAN relaxation in VASP, with core levels and a triplet's single point, 3 runs (156 atoms): 942 to 1,274 s each on 16 vCPUs (AMD EPYC, Intel Xeon).", "r²SCAN relaxation of the perfect cell in VASP, with core levels (156 atoms): 701 s on 16 vCPUs (AMD EPYC).", "r²SCAN single point in VASP, and its Bader charges in critic2, 4 runs (156 atoms): 507 to 937 s each on 16 vCPUs (AMD EPYC).", "r²SCAN single points without a core hole and with each, in VASP, from a semilocal warm-up, 5 runs (156 atoms): 570 to 2,401 s each on 16 vCPUs (AMD EPYC).", "HSE06 single point without a core hole, in VASP, from a semilocal warm-up, 4 runs (156 atoms): 2,186 to 3,392 s each on 16 vCPUs (AMD EPYC, Intel Xeon).", "HSE06 single point with a core hole, in VASP, from a semilocal warm-up, 7 runs (156 atoms): 1,786 to 3,754 s each on 16 vCPUs (AMD EPYC, Intel Xeon).", "PBEsol single points without a core hole and with each, in VASP, from a semilocal warm-up, 5 runs (156 atoms): 486 to 920 s each on 16 vCPUs (AMD EPYC).", "PBEsol single point without a core hole, in VASP, from a semilocal warm-up (156 atoms): 181 s on 16 vCPUs (Intel Xeon)."]}